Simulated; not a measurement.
{"material": "amorphous SiO₂/largely crystalline HfO₂ with an oxide layer of 75% Zr and 25% Pr", "family": "dipole layers between amorphous silica and largely crystalline hafnia", "design": {"dopant": "Pr", "codopant": "Zr", "share": 75}, "added_cations_1e14_per_cm2": {"Pr": 1.81, "Zr": 5.44}, "method": "Learned potentials made this structure. NEP89 quenched the two films, and PET-MAD relaxed them, and then, with every mass set to 25 u, melted the middle of the stack at 5000 K, held it at 3200 K for 4.5 ps, cooled it to 1400 K in 9 ps and then to 100 K, and relaxed it. r²SCAN in our DFT code at 500 eV (PAW, Γ point, dipole correction) then relaxed it for up to 12 steps, towards 0.12 eV/Å. Atoms tagged 0 stayed where the potentials put them, and those tagged 2 moved as one body. The undoped stacks' and crystalline oxides' values were calculated beforehand in our DFT code, with the same PAW files. A threshold shift is the vacuum step of a blank, which is the same stack with a layer of HfO₂, less this stack's. The learned potential is poor for open 4f shells, so it melted La in place of Pr, and only the DFT relaxation tells the two apart. There Pr is trivalent, with its 4f electrons held in the core, so their levels are left out of the gap.", "check_against_measurements": "This method missed its check: for six elements, differences between mean shifts were 0.32 V off, where 0.25 was allowed and predicting no change gives 0.44. That supports a large change's direction, and not its size. The other quantities are unchecked. No measured shift was compared for Pr. No measured shift was compared for Zr.", "limits": "There is no silicon channel, gate metal or fixed charge, and the layer was put at the interface by hand. The potentials have no explicit long-range electrostatics. PET-MAD's energies favour large dipoles more than r²SCAN's do, so it probably exaggerates differences between layers. The slab's free faces can set its gap. The melt's height is fixed by an assumed volume for each oxide, which the added thickness mostly repeats.", "note": "This is one small glass. Its step scatters from glass to glass by 0.6 to 1.2 V, depending on the layer, so only the mean of many is a prediction. A state's shares are as our DFT code divides it among the atoms, and another division would give other shares.", "caution": "Some of these results are doubtful; see the notes after them.", "zero_of_the_shifts": "The blank only adds HfO₂ to HfO₂, which should shift nothing, yet its vacuum step lies 0.26 ± 0.05 V from that of the stack with no layer, for an unknown cause. So the zero of these shifts is unsure by about that much, and those from the blank were mostly more negative than the measured ones.", "threshold_shift_of_all_cells_V": {"mean": -0.261, "standard_error": 0.068, "cells": 128, "mean_from_the_stack_with_no_layer": 0.004}, "r2SCAN": {"vacuum_step_hafnia_less_silica_eV": -1.679, "slab_gap_eV": 4.253, "highest_filled_state_shares": {"O": 0.95, "Si": 0.01, "Hf": 0.02, "Zr": 0.02, "Pr": 0.01}, "lowest_empty_state_shares": {"O": 0.32, "Si": 0.01, "Hf": 0.04, "Zr": 0.61, "Pr": 0.01}, "threshold_shift_V": 0.061, "largest_force_left_eV_per_angstrom": 1.185, "dopants": {"Pr": {"effective_coordination_number": 6.41, "oxygen_bond_angstrom": 2.48, "share_of_its_oxygens_on_Si": 0.54, "share_of_its_oxygens_on_Hf": 0.62}, "Zr": {"effective_coordination_number": 5.18, "oxygen_bond_angstrom": 2.079, "share_of_its_oxygens_on_Si": 0.48, "share_of_its_oxygens_on_Hf": 0.52}}, "Si_O_Si_bridges": 40, "oxygens_on_one_Si": 16, "O_O_bonds": 0}, "structure_from_the_learned_potentials": {"cell_angstrom": [10.5, 10.5, 30.0], "elements": "O O O O O O Si Si O Si Si O Si Si O O O Si O O O O O Si O Si O O O O O O Si O O Si Si Si O Si O O O O Si O O O Si O O Si Si Si O Si O O O Si O Si O O O Si O O O Si O O O Hf O Hf O O Hf O O O O O Hf Hf O O O O O O Hf O Hf O O O O Hf O O O O O O Hf Hf Hf Hf O O Hf O O O Hf Hf O O O Hf O O O Hf Hf Hf O Hf O O O Hf Hf O O Hf O O O O O Hf O O Zr Zr Zr O Pr O O O Zr O Zr O O O O O O O Pr O Zr", "tags": "01001011010111000000111110000110010111011001010100001110001000111111111121122112221212221211211211112221111212112222212221212222212112111211211111111111111111111111111", "positions_angstrom": [[6.141, 8.973, 7.746], [10.026, 5.817, 11.198], [9.391, 1.949, 9.506], [10.166, 5.298, 6.7], [1.163, 7.823, 10.27], [6.963, 2.756, 8.859], [8.338, 3.199, 9.633], [0.077, 9.209, 15.476], [1.742, 6.793, 5.928], [4.818, 8.637, 10.699], [8.683, 5.002, 7.306], [8.83, 0.309, 11.592], [7.711, 3.82, 12.733], [4.971, 0.987, 17.411], [5.403, 3.307, 6.901], [3.148, 7.397, 8.105], [1.824, 9.548, 8.429], [3.17, 6.574, 6.7], [3.683, 3.306, 8.879], [4.172, 9.455, 9.496], [6.548, 0.445, 13.546], [6.15, 3.639, 13.107], [8.474, 7.893, 12.1], [2.938, 3.234, 10.402], [5.749, 7.588, 9.985], [0.199, 6.823, 6.451], [8.494, 9.266, 7.022], [4.538, 7.1, 5.972], [6.724, 8.22, 5.451], [1.857, 4.49, 10.713], [3.857, 0.776, 12.617], [7.877, 6.436, 7.085], [0.592, 8.653, 9.016], [2.254, 1.758, 10.747], [10.077, 9.801, 9.5], [9.028, 0.411, 10.009], [2.026, 8.142, 11.597], [5.13, 10.369, 13.051], [7.638, 0.006, 9.261], [8.544, 6.351, 11.656], [4.556, 9.33, 14.144], [3.407, 5.007, 6.952], [8.854, 4.558, 8.88], [1.612, 6.784, 12.478], [5.357, 8.448, 6.389], [8.08, 5.405, 12.904], [4.016, 9.436, 6.731], [4.056, 3.334, 11.556], [8.147, 7.855, 6.24], [7.968, 3.675, 6.621], [6.979, 1.038, 6.913], [7.304, 10.127, 7.734], [4.811, 4.369, 12.541], [5.975, 6.023, 10.14], [7.237, 8.53, 14.779], [4.506, 4.257, 7.868], [0.11, 7.644, 7.852], [5.345, 5.358, 8.781], [5.682, 9.529, 11.73], [3.329, 9.028, 8.18], [9.567, 7.525, 5.472], [6.842, 2.643, 7.249], [7.996, 3.4, 11.187], [1.789, 9.727, 11.953], [3.615, 7.93, 11.507], [2.302, 0.803, 12.114], [5.253, 5.541, 11.499], [10.18, 7.612, 15.621], [7.563, 5.997, 10.406], [0.954, 5.366, 11.798], [7.077, 9.572, 17.158], [0.757, 4.485, 13.15], [10.35, 3.525, 24.547], [3.29, 9.25, 19.205], [10.337, 5.224, 20.906], [10.349, 10.216, 23.022], [5.099, 9.098, 22.734], [10.319, 2.546, 20.683], [5.107, 6.704, 20.418], [5.098, 6.376, 22.535], [5.1, 3.846, 22.725], [6.847, 3.526, 24.544], [1.41, 2.732, 18.687], [8.599, 9.101, 22.729], [5.088, 1.698, 20.552], [6.849, 4.964, 23.015], [10.351, 6.332, 24.487], [10.347, 1.082, 24.499], [6.677, 4.163, 17.031], [1.598, 9.096, 22.73], [8.673, 2.638, 18.588], [3.369, 5.257, 20.681], [1.598, 7.624, 24.119], [3.325, 10.491, 20.808], [3.167, 3.912, 18.874], [8.6, 3.851, 22.733], [6.897, 7.788, 20.634], [3.327, 7.796, 20.648], [8.73, 5.272, 18.89], [6.875, 9.286, 19.247], [5.107, 1.125, 22.538], [8.599, 6.378, 22.532], [3.346, 8.772, 24.549], [6.975, 2.572, 20.614], [5.081, 8.325, 18.939], [1.568, 9.709, 15.535], [5.264, 5.488, 16.756], [1.599, 2.377, 24.124], [8.595, 6.624, 20.408], [5.098, 7.625, 24.122], [1.297, 3.447, 15.532], [9.791, 1.748, 15.942], [10.351, 4.962, 23.016], [3.35, 6.329, 24.491], [1.603, 6.373, 22.533], [10.347, 8.773, 24.546], [3.349, 10.21, 23.021], [10.382, 9.218, 19.12], [6.848, 6.332, 24.49], [6.849, 8.774, 24.547], [8.6, 1.13, 22.538], [1.554, 1.382, 20.395], [1.601, 3.844, 22.729], [10.342, 7.749, 20.56], [3.35, 3.523, 24.546], [3.35, 4.962, 23.016], [8.598, 7.628, 24.117], [5.1, 2.378, 24.12], [3.352, 1.081, 24.49], [8.593, 1.426, 20.488], [1.595, 1.124, 22.541], [6.86, 5.282, 20.829], [1.633, 8.095, 18.819], [6.849, 10.216, 23.023], [10.328, 4.007, 19.257], [10.381, 10.447, 20.814], [4.192, 7.028, 15.811], [8.599, 2.378, 24.124], [6.904, 0.013, 20.904], [6.362, 1.485, 16.77], [6.853, 1.083, 24.498], [8.617, 0.126, 18.944], [1.577, 0.09, 18.782], [1.622, 6.615, 20.382], [5.326, 5.669, 18.733], [1.427, 5.252, 18.894], [8.096, 9.64, 13.045], [6.941, 4.057, 18.995], [5.332, 8.638, 15.786], [3.423, 4.702, 17.031], [2.217, 5.583, 15.013], [6.64, 6.98, 16.726], [5.316, 0.455, 18.964], [3.756, 2.045, 17.483], [8.273, 8.002, 16.428], [3.188, 2.518, 20.585], [0.091, 2.768, 14.111], [9.632, 9.849, 14.312], [9.807, 9.708, 16.943], [4.225, 10.09, 16.917], [3.93, 4.868, 13.789], [8.607, 8.04, 18.727], [8.667, 2.975, 13.69], [5.084, 3.251, 19.253], [1.77, 1.284, 16.54], [1.334, 1.477, 13.236], [8.345, 1.054, 17.047]]}, "structure_after_r2SCAN": {"cell_angstrom": [10.5, 10.5, 30.0], "elements": "O O O O O O Si Si O Si Si O Si Si O O O Si O O O O O Si O Si O O O O O O Si O O Si Si Si O Si O O O O Si O O O Si O O Si Si Si O Si O O O Si O Si O O O Si O O O Si O O O Hf O Hf O O Hf O O O O O Hf Hf O O O O O O Hf O Hf O O O O Hf O O O O O O Hf Hf Hf Hf O O Hf O O O Hf Hf O O O Hf O O O Hf Hf Hf O Hf O O O Hf Hf O O Hf O O O O O Hf O O Zr Zr Zr O Pr O O O Zr O Zr O O O O O O O Pr O Zr", "tags": "01001011010111000000111110000110010111011001010100001110001000111111111121122112221212221211211211112221111212112222212221212222212112111211211111111111111111111111111", "positions_angstrom": [[6.141, 8.973, 7.746], [10.134, 5.619, 11.138], [9.391, 1.949, 9.506], [10.166, 5.298, 6.7], [1.169, 7.835, 10.276], [6.963, 2.756, 8.859], [8.338, 3.198, 9.632], [0.214, 8.466, 14.97], [1.742, 6.793, 5.928], [4.852, 8.585, 10.637], [8.683, 5.002, 7.306], [8.893, 0.335, 11.581], [7.773, 3.877, 12.724], [5.115, 0.435, 16.853], [5.403, 3.307, 6.901], [3.148, 7.397, 8.105], [1.824, 9.548, 8.429], [3.17, 6.574, 6.7], [3.683, 3.306, 8.879], [4.172, 9.455, 9.496], [6.662, 0.283, 13.46], [6.216, 3.808, 13.18], [8.661, 7.846, 11.566], [3.012, 3.235, 10.42], [5.814, 7.573, 9.907], [0.199, 6.823, 6.451], [8.494, 9.266, 7.022], [4.538, 7.1, 5.972], [6.724, 8.22, 5.451], [2.009, 4.522, 10.757], [4.021, 0.748, 12.539], [7.877, 6.436, 7.085], [0.592, 8.653, 9.016], [2.287, 1.803, 10.843], [10.077, 9.801, 9.5], [9.042, 0.417, 9.99], [2.06, 8.156, 11.59], [5.229, 10.264, 12.974], [7.638, 0.006, 9.261], [8.665, 6.255, 11.463], [4.548, 9.196, 13.938], [3.407, 5.007, 6.952], [8.854, 4.558, 8.88], [1.62, 6.8, 12.471], [5.357, 8.448, 6.389], [8.204, 5.465, 12.832], [4.016, 9.436, 6.731], [4.19, 3.322, 11.528], [8.147, 7.855, 6.24], [7.968, 3.675, 6.621], [6.979, 1.038, 6.913], [7.304, 10.127, 7.734], [4.85, 4.418, 12.508], [5.978, 6.008, 10.121], [7.086, 8.014, 14.01], [4.506, 4.257, 7.868], [0.11, 7.644, 7.852], [5.345, 5.358, 8.781], [5.799, 9.442, 11.634], [3.329, 9.028, 8.18], [9.567, 7.525, 5.472], [6.842, 2.643, 7.249], [7.981, 3.378, 11.192], [1.88, 9.771, 11.887], [3.643, 7.895, 11.442], [2.422, 0.818, 12.168], [5.224, 5.62, 11.496], [10.412, 6.862, 15.163], [7.543, 5.84, 10.367], [1.064, 5.327, 11.846], [7.226, 8.861, 16.437], [0.949, 4.443, 13.221], [10.536, 2.858, 23.773], [3.46, 8.584, 18.483], [10.532, 4.552, 20.054], [10.534, 9.548, 22.247], [5.285, 8.43, 21.96], [10.515, 1.94, 19.766], [5.327, 6.023, 19.594], [5.284, 5.708, 21.761], [5.285, 3.179, 21.951], [7.033, 2.859, 23.77], [1.667, 2.058, 17.916], [8.784, 8.434, 21.954], [5.378, 1.153, 19.854], [7.034, 4.297, 22.241], [10.537, 5.664, 23.712], [10.532, 0.415, 23.724], [6.693, 3.524, 16.178], [1.784, 8.429, 21.956], [8.827, 1.994, 17.716], [3.555, 4.56, 19.946], [1.784, 6.956, 23.344], [3.407, 9.766, 20.077], [3.371, 3.25, 18.175], [8.786, 3.184, 21.958], [7.078, 7.141, 19.92], [3.525, 7.082, 19.839], [8.877, 4.63, 18.068], [7.086, 8.626, 18.575], [5.292, 0.458, 21.763], [8.785, 5.711, 21.758], [3.532, 8.104, 23.775], [7.226, 2.014, 19.836], [5.294, 7.715, 18.164], [1.71, 8.895, 14.81], [5.291, 4.815, 15.751], [1.785, 1.71, 23.349], [8.785, 5.936, 19.626], [5.284, 6.958, 23.347], [0.645, 3.556, 15.825], [10.082, 1.127, 15.359], [10.537, 4.295, 22.241], [3.535, 5.662, 23.716], [1.789, 5.706, 21.758], [10.533, 8.106, 23.771], [3.534, 9.543, 22.246], [10.546, 8.546, 18.431], [7.034, 5.665, 23.715], [7.035, 8.107, 23.773], [8.786, 0.463, 21.763], [1.746, 0.742, 19.634], [1.786, 3.176, 21.954], [10.525, 7.089, 19.852], [3.536, 2.856, 23.772], [3.536, 4.294, 22.242], [8.784, 6.961, 23.343], [5.286, 1.711, 23.345], [3.537, 0.414, 23.716], [8.813, 0.851, 19.735], [1.781, 0.456, 21.766], [7.032, 4.645, 20.035], [1.782, 7.427, 18.04], [7.035, 9.549, 22.248], [10.543, 3.398, 18.211], [10.556, 9.824, 20.07], [4.008, 6.743, 15.849], [8.785, 1.71, 23.35], [7.094, -0.59, 20.181], [6.543, 0.838, 16.249], [7.039, 0.416, 23.724], [8.75, -0.505, 18.226], [1.756, -0.578, 18.04], [1.788, 5.952, 19.631], [5.523, 5.059, 17.88], [1.679, 4.668, 18.094], [8.007, 9.398, 12.676], [7.082, 3.483, 18.105], [5.394, 8.083, 15.36], [3.517, 4.039, 16.359], [1.975, 5.522, 15.232], [6.731, 6.275, 15.717], [5.48, -0.159, 18.348], [3.919, 1.49, 16.732], [8.332, 7.35, 15.525], [3.408, 1.83, 19.86], [0.099, 2.732, 14.191], [9.447, 9.018, 14.065], [10.087, 9.1, 16.394], [4.262, 9.555, 16.43], [4.013, 4.898, 13.781], [8.768, 7.39, 18.006], [8.742, 3.026, 13.649], [5.285, 2.624, 18.515], [2.027, 0.456, 15.86], [1.615, 1.42, 13.475], [8.53, 0.379, 16.365]]}, "notes_on_the_results": {"known_limit": "Where our DFT code holds a lanthanide's 4f shell in the core, it uses pslibrary's PAW files with an added f projector. That projector was set by agreement with VASP, so a repeat in VASP isn't wholly independent. "}, "run_times": ["melt and quench of 2 cells with the learned potential PET-MAD, 64 runs (167 atoms): 2,138 to 7,939 s each on 4 vCPUs (AMD EPYC, Intel Xeon).", "r²SCAN relaxation in our DFT code, 128 runs (167 atoms): 136 to 1,283 s each on 16 vCPUs (AMD EPYC, Intel Xeon).", "HSE06 single point in our DFT code, 4 runs (167 atoms): 531 to 1,352 s each on 16 vCPUs (AMD EPYC, Intel Xeon)."]}